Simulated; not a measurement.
{"formula": "Ba4NiRhZn2", "space_group": "P-6m2", "property": "Bader charges", "method": {"name": "r²SCAN+rVV10, with Bader's analysis of the density", "program": "our DFT code", "known_error": "In our tests on over 100 crystals, our DFT code's and VASP's mean charges of an element differed by 0.01 e in the median, and by about 0.3 e at most, in perchlorates, where our DFT code's match a calculation with all the electrons."}, "notes": ["Sites are numbered by element in the order of the structure's list, and are given only where an element's atoms differ by 0.05 e or more.", "A Bader charge is not an oxidation state: in a salt it's usually smaller, and in an alloy it also counts how the atoms share the space.", "Our own script averages the atoms' charges, and gives any maximum of the density on a bond between two like atoms of a non-metal or metalloid to those atoms.", "Electrons between the atoms, as in an electride, count as an atom's unless the density has a maximum there."], "values": {"mean_charges_e": {"Ba": 0.76, "Ni": -0.94, "Rh": -1.32, "Zn": -0.4}, "charges_of_unlike_sites_e": {"Ba1": 0.82, "Ba2": 0.71, "Zn1": -0.55, "Zn2": -0.24}, "mean_basin_volumes_Å3": {"Ba": 46.3, "Ni": 25.1, "Rh": 30.0, "Zn": 22.1}}, "structure": {"cell": {"a": 4.408, "c": 16.924}, "sites": [["Ba", "2g", 0, 0, 0.3755], ["Ba", "2h", "1/3", "2/3", 0.1238], ["Ni", "1e", "2/3", "1/3", 0], ["Rh", "1f", "2/3", "1/3", 0.5], ["Zn", "1a", 0, 0, 0], ["Zn", "1d", "1/3", "2/3", 0.5]], "relaxed_in": "r²SCAN+rVV10", "starting_structure": "a calculated one from the Open Quantum Materials Database"}, "ground_state": {"method": "r²SCAN+rVV10", "program": "our DFT code", "energy_above_hull_meV_per_atom": 30, "magnetic_order": "none"}, "run_times": {"this_property": ["Our DFT code, r²SCAN+rVV10 single point with Bader charges (8 atoms, 363 k-points): 46 s on 4 vCPUs (AMD EPYC)."]}}